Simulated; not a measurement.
{"formula": "NbHBr6", "space_group": "P-1", "property": "effective masses", "method": {"name": "r²SCAN+rVV10 without spin–orbit coupling or phonons, as the bare bands' conductivity masses, averaged over each edge's carriers at 300 K", "program": "The DFT code and BoltzTraP2 26.3.1", "known_error": "In our tests against HSE06 with spin–orbit coupling, r²SCAN's mean masses were 8% off for the electrons of 12 semiconductors and 13% off for the holes of nine, which were mostly too light."}, "notes": ["A carrier's mass is the harmonic mean over directions.", "The distance to the next band is the least at one k-point, among the states within 0.1 eV of the edge.", "Coordinates of k are in the reciprocal axes of the conventional cell.", "The remaining notes are on the crystal's structure and ground state.", "The gap of a halide in r²SCAN+rVV10 is typically 25 to 35% too narrow, by our tests."], "caution": "Some of these results are doubtful; see the notes after them.", "values": {"electron_mass_mₑ": 2.4, "electron_masses_by_direction_mₑ": {"at 7° from a": 1.4, "at 23° from the normal to the ac plane": 2.4, "at 6° from the normal to the ab plane": 8.8}, "electron_density_of_states_mass_mₑ": 3.2, "effective_density_of_conduction_states_at_300_K_per_cm3": 1.4e+20, "conduction_bottom_at": "zone-boundary point k = (0, 0.5, 0)", "distance_to_the_next_conduction_band_eV": 0.13, "hole_mass_mₑ": 2.5, "hole_masses_by_direction_mₑ": {"at 21° from the normal to the ac plane": 1.5, "at 11° from [11−1]": 2.2, "at 23° from a": 12}, "hole_density_of_states_mass_mₑ": 5.2, "effective_density_of_valence_states_at_300_K_per_cm3": 2.9e+20, "valence_top_at": "near k = (−0.55, 0.22, 0.43)", "distance_to_the_next_valence_band_eV": 0.14}, "structure": {"cell": {"a": 6.552, "b": 6.509, "c": 6.416, "alpha": 101.3, "beta": 96.13, "gamma": 120.4}, "sites": [["Nb", "1a", 0, 0, 0], ["H", "1d", 0.5, 0, 0], ["Br", "2i", 0.086, 0.3914, 0.2512], ["Br", "2i", 0.2337, 0.2366, 0.7595], ["Br", "2i", 0.4025, 0.0679, 0.2238]], "relaxed_in": "r²SCAN+rVV10", "starting_structure": "a calculated one from the Alexandria database"}, "ground_state": {"method": "r²SCAN+rVV10", "program": "dft", "energy_above_hull_meV_per_atom": 39, "magnetic_order": "none"}, "notes_on_the_results": {"notes": ["With spin–orbit coupling the valence top is at Γ, so the holes' masses may differ from these."]}, "run_times": {"this_property": ["r²SCAN+rVV10 single point with band energies, 5 runs (8 atoms, 48 k-points): from 7 s (bands at 148 k-points) to 10 s (bands at 320 k-points) on 16 vCPUs (Intel Xeon), summing to 44 s.", "r²SCAN+rVV10 single point with band energies (8 atoms, 48 k-points, bands at 1 k-point): 8 s on 4 vCPUs (Intel Xeon).", "BoltzTraP2, band interpolation and Boltzmann transport (8 atoms, 7 bands, 660 irreducible k-points): 11 s on 4 vCPUs (AMD EPYC).", "Together these used 13 vCPU-minutes."]}}